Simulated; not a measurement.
{"formula": "Cd3BeS4", "space_group": "I-42m", "property": "point defect", "of": {"defect": "Al on Be's site"}, "method": {"name": "r²SCAN supercell at one k-point, searched from several starting structures in PBEsol, corrected for its size, and set against HSE06's band edges", "program": "VASP 6.6.1, with our DFT code for the band edges and the permittivity, and pydefect 0.10.1 for the correction"}, "notes": ["Charges from +1 to −1 were calculated, in a supercell of 48 atoms whose images lie 10.5 Å apart. There, at one mean-value k-point, away from Γ, VASP relaxed eleven defect structures with PBEsol, and then, with r²SCAN, the best at each charge that the defect held. A relaxation stops, often at its first step in the second functional, once it is predicted to gain under 4 meV more in the first or 8 meV in the second, and that gain is counted. One that runs out of steps may have up to 50 meV left. The size correction (after Kumagai and Oba) uses a static permittivity of 8.9 to 9.2 by axis.", "The remaining notes are on the crystal's structure and ground state.", "The gap in r²SCAN is typically 20 to 30% too narrow, by our tests."], "caution": "Some of these results are doubtful; see the notes after them.", "structure": {"cell": {"a": 5.634, "c": 11.119}, "sites": [["Cd", "2a", 0, 0, 0], ["Cd", "4d", 0, 0.5, 0.25], ["Be", "2b", 0, 0, 0.5], ["S", "8i", 0.2186, 0.2186, 0.3887]], "relaxed_in": "r²SCAN", "starting_structure": "a calculated one from the Alexandria database"}, "values": {"host_band_gap_eV": 2.71, "stable_charges": [1, 0], "transition_levels": [{"charges": "+1/0", "above_valence_band_eV": 2.67, "below_conduction_band_eV": 0.04, "kind": "shallow donor"}], "formation_energy_with_fermi_level_at_valence_band_top_eV": {"+1": -2.18, "0": 0.49}, "formation_energy_with_fermi_level_in_mid_gap_eV": -0.82, "growth_for_these_energies": {"favours_the_defect": "most", "chemical_potentials_from_elements_at_0_K_eV": {"Al": -0.82, "Be": -0.82}, "in_equilibrium_with": ["the phases into which the crystal would decompose, in its place", "elemental Cd", "solid BeS from the Materials Project", "solid CdS from the Materials Project", "solid CdAl₂S₄ from the Materials Project"]}}, "ground_state": {"method": "r²SCAN", "program": "our DFT code", "energy_above_hull_meV_per_atom": 32, "magnetic_order": "none"}, "notes_on_the_results": {"notes": ["Aligned by the mean electrostatic potential, HSE06's valence-band top lies 0.39 eV below r²SCAN's, and its conduction-band bottom 0.16 eV above r²SCAN's, whose gap is 2.15 eV with the supercell's settings. Unless it is said below, a deep level stays put while those edges move, so its depth changes by that edge's shift.", "The level (+1/0) is shallow: no deeper state of its electron was found by a search that began in PBEsol, and a hydrogen-like model with a calculated band mass of 0.21 free-electron masses binds it by roughly 0.035 eV.", "At a charge of +1, it has 4 S at 2.24 Å, where Be had 4 S at 2.14 Å.", "These energies put the crystal 32 meV per atom above its competing phases of other formulas, so it is taken as level with them, which narrows the chemical potentials' range or fixes them.", "At a charge of −1 the extra electrons spread widely from each of the search's usual starting structures that settled in PBEsol, whose conduction band lies too low. So four distorted starting structures were relaxed again at a k-point where that band lies 0.68 eV higher. The lowest structure that kept those electrons localised was relaxed in r²SCAN at the usual k-point, and kept them there too.", "With the Fermi level at the valence-band top, the formation energy is 4.39 eV at a charge of −1. By these runs that charge is never stable, and in a larger cell the defect may not keep it.", "With the Fermi level less than 2.18 eV above the valence-band top its energy is below zero, so it would form until it had pushed the Fermi level back.", "Only the nearest neighbours are listed, so longer bonds may be left out. HSE06 often makes so wide a gap too narrow, by a few tenths of an eV or, in the widest, by over 2 eV, so levels may lie further from one edge or both than is given, and one just inside the true gap may be missed. The edges' error also passes into the formation energies of charged states, and of those with a shallow or localised carrier."], "on_the_method": {"known_error": "Twenty donors' levels were 0.15 eV from measured ones on average, but the seven deeper than 0.1 eV were 0.4 off and the worst 1.4; formation energies were 0.5 eV off for Schottky and Frenkel pairs, nearly all in halides, and a like calculation of neutral oxygen vacancies was 0.8 eV off."}}, "run_times": {"this_property": ["Our DFT code, r²SCAN single point (8 atoms, 75 k-points): 5 s on 4 vCPUs (AMD EPYC 9R45).", "Our DFT code, HSE06 single point with band energies (8 atoms, 75 k-points, bands at 2 k-points): 43 s on 16 vCPUs (Intel Xeon).", "Our DFT code, r²SCAN single point with band energies (8 atoms, 5×5×5 k-mesh, bands at 4 k-points): 8 s on 4 vCPUs (Intel Xeon Platinum 8175M).", "Our DFT code, r²SCAN DFPT Γ-point phonons, permittivity and Born charges with their ground state (8 atoms, 5×5×5 k-mesh, further k-points of its own for the field's response): 28 s on 16 vCPUs (AMD EPYC).", "pydefect, finite-size charge corrections, 11 runs: 2 to 3 s each on 4 vCPUs (AMD EPYC), summing to 26 s.", "Its runs, timed or not, include those on the perfect crystal, and any on an element, but not those behind its hull of competing phases."]}}